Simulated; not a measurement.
{"formula": "FeIr2", "space_group": "Cmcm", "property": "magnetic moments under pressure", "method": {"name": "r²SCAN, from cells of slightly less and more volume with the shape and atoms relaxed, at 0 K", "program": "dft", "known_error": "In our tests of r²SCAN on three strongly magnetic metals, the net moment's fall with pressure was within 12% of the measured one in two of them, but three times too small in YFe₂, and in 29 crystals whose d ln m/d ln V was 1 or more, another meta-GGA found no magnetic order in half, and typically differed by a factor of two in the rest."}, "notes": ["The values leave out spin–orbit coupling.", "The remaining notes are on the crystal's structure and ground state.", "r²SCAN puts the magnetic metals Cr, Fe and Co too low in energy beside many of their compounds, so one that has been made can seem unstable, most of all where that element is among its competing phases.", "r²SCAN can give a metal moments that are too large, or that the real one lacks, and can choose the wrong order."], "caution": "The crystal's structure or ground state is in some doubt; see the notes after the results.", "structure": {"cell": {"a": 3.709, "b": 11.455, "c": 3.842}, "sites": [["Fe", "4c", 0, 0.0854, 0.25], ["Ir", "4c", 0, 0.4184, 0.25], ["Ir", "4c", 0, 0.7492, 0.25]], "relaxed_in": "r²SCAN", "starting_structure": "a calculated one from the Alexandria database"}, "values": {"log_moment_slope_with_log_volume": 0.87, "hydrostatic_bulk_modulus_GPa": 281}, "ground_state": {"method": "r²SCAN", "program": "dft", "energy_above_hull_meV_per_atom": 52, "magnetic_order": "antiferromagnetic"}, "notes_on_the_results": {"notes": ["With 2% less and more volume (steps of 0.02 in ln V), and the shape and atoms relaxed, in the same magnetic order, the pressure changes by +5.89 and −5.36 GPa, which is a bulk modulus of 281 GPa. Each 1% of volume changes a by 0.31%, b by 0.36% and c by 0.33%.", "The integral of the spin density's size, which is 1.21 μB per atom, changes by −1.79% when squeezed and by +1.68% when stretched, so d ln m/d ln V is 0.87.", "The remaining notes are on the crystal's structure and ground state.", "In its magnetic order, a distortion shifts atoms by up to 0.01 Å, which is averaged out in the structure that is given."]}, "run_times": {"this_property": ["r²SCAN relaxation in a fixed cell, 7 runs (12 atoms, 600 k-points, spin-polarised): from 36 s (3 steps) to 69 s (4 steps) on 16 vCPUs (AMD EPYC), summing to 5.4 min."]}}